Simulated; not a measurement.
{"formula": "RbK3ZnSb2", "space_group": "P6_3/mmc", "property": "Bader charges", "method": {"name": "r²SCAN+rVV10, with Bader's analysis of the density", "program": "our DFT code", "known_error": "In our tests on over 100 crystals, our DFT code's and VASP's mean charges of an element differed by 0.01 e in the median, and by about 0.3 e at most, in perchlorates, where our DFT code's match a calculation with all the electrons."}, "notes": ["A Bader charge is not an oxidation state: in a salt it's usually smaller, and in an alloy it also counts how the atoms share the space.", "Our own script averages the atoms' charges, and gives any maximum of the density on a bond between two like atoms of a non-metal or metalloid to those atoms.", "The values leave out spin–orbit coupling.", "The remaining notes are on the crystal's structure and ground state.", "The gap in r²SCAN+rVV10 is typically 20 to 30% too narrow, by our tests.", "With spin–orbit coupling a gap in r²SCAN+rVV10 is usually too narrow, so it needn't be nearer the real one than the gap without."], "structure": {"cell": {"a": 6.052, "c": 17.306}, "sites": [["Rb", "2b", 0, 0, 0.25], ["K", "2a", 0, 0, 0], ["K", "4f", "1/3", "2/3", 0.5976], ["Zn", "2c", "1/3", "2/3", 0.25], ["Sb", "4f", "1/3", "2/3", 0.1075]], "relaxed_in": "r²SCAN+rVV10", "starting_structure": "a calculated one, made by putting other elements into a structure from the Materials Project or the Crystallography Open Database and relaxing it with the learned potential PET-OMat"}, "values": {"mean_charges_e": {"Rb": 0.74, "K": 0.75, "Zn": -0.11, "Sb": -1.43}, "mean_basin_volumes_Å3": {"Rb": 34.7, "K": 25.4, "Zn": 31.5, "Sb": 64.4}}, "ground_state": {"method": "r²SCAN+rVV10", "program": "our DFT code", "energy_above_hull_meV_per_atom": 1, "magnetic_order": "none"}, "notes_on_the_results": {"notes": ["The remaining notes are on the crystal's structure and ground state.", "The crystal's relaxation began in space group C222_1 with 14 atoms in the primitive cell, and ended within 0.03 Å of the higher symmetry of space group P6_3/mmc."]}, "run_times": {"this_property": ["Our DFT code, r²SCAN+rVV10 single point with Bader charges (14 atoms, 72 k-points): 93 s on 4 vCPUs (Intel Xeon)."]}}